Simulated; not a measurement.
{"material": "amorphous Zr₈₃Hf₁₇ oxide", "family": "optical oxide films and glasses", "design": {"base": "Zr", "second": "Hf", "second_percent": 17, "third": null, "third_percent": 0, "fourth": null, "fourth_percent": 0}, "nominal_atomic_percent": {"Hf": 5.67, "O": 66.67, "Zr": 27.67}, "method": "The learned potential PET-MAD-S 1.6 cooled 6 melts of about 101 atoms (starting temperature 3600 to 4400 K) at 80 to 290 K/ps, with its pressure corrected to DFT's, to 45% of their starting temperature, and then to 300 K in a few ps. r²SCAN+rVV10 then relaxed each glass's atoms and volume at 0 K. Springs kept the hot anions from pairing. So fast a quench leaves more disorder than a real glass has, and the composition may really crystallise or unmix. VASP then calculated the cells in r²SCAN+rVV10 at one k-point, without spin. A cell counts as relaxed if no force is over 0.15 eV/Å. A learned potential proposes how the ions follow a strain or a field, and directions in which it slides are pinned. That can leave one cell's modulus a fifth too high. The moduli are Voigt's averages, an upper bound. Neighbours are counted within 1.32 times the cation's usual distance to its three nearest anions, and their means are over the cations. The mean bond length averages each kind of bond's median. The formation energy is from the elements' crystals and molecules, whose runs had their own cutoff and k-meshes, with no correction. The electrons' responses are plain r²SCAN's. The spectrum is of independent electrons on a finer mesh, with the empty bands raised by HSE06's shift. Tauc's line is fitted where α is 30,000 to 200,000 per cm, and no gap is given where it ends well below the cells' lowest transitions. The index is at 633 nm, from ε∞ in a finite field, with that spectrum's dispersion.", "check_against_measurements": {"summary": "Against measurements on dense films and bulk glasses of oxides and oxynitrides, this method's mean error, and its root-mean-square error in a change, were: density 1% low and 5% (45 cases); Young's modulus 18% low and 21% (29 cases); index 1% high and 3% (34 cases); dielectric constant κ 3% low and 37% (76 cases); Tauc gap 13% low and 23% (31 cases, and 1 with no value). Over amorphous materials of all sorts, they were 1% high and 2% for 50 bond lengths, and 1% high and 13% for 53 coordination numbers. No formation energy or thermal conductivity was compared.", "properties": {"density": {"bar": "met", "least_change_taken_as_resolved": "12%"}, "Young's modulus": {"bar": "missed, with an error in a change of 21% (23% among films), against a bar of 11% and 64% for predicting no change", "least_change_taken_as_resolved": "26%"}, "refractive index": {"bar": "missed, with an error in a change of 4.1% among films, against a bar of 3.5% and 19% for predicting no change", "least_change_taken_as_resolved": "7%"}, "dielectric constant κ": {"bar": "missed, with an error in a change of 37% (45% among films), against a bar of 15% and 90% for predicting no change", "least_change_taken_as_resolved": "57%"}, "Tauc gap": {"bar": "missed, with an error in a change of 23%, against a bar of 9% and 39% for predicting no change", "least_change_taken_as_resolved": "26%"}, "mean bond length": {"bar": "missed, with an error in a change of 2.7% among films, against a bar of 2% and 22% for predicting no change", "least_change_taken_as_resolved": "4%"}, "mean coordination number": {"bar": "missed, with an error in a change of 13% (15% among films), against a bar of 10% and 69% for predicting no change", "least_change_taken_as_resolved": "17%"}}}, "known_limit": "In the comparison with measurements, five of nine films with much La or Zr had a calculated κ of 1.6 to 1.8 times the measured one, though two of LaLuO₃ had a third too little. So a rise in κ that comes from adding either may not be real.", "density_g_per_cm3": {"mean": 6.093, "standard_error": 0.056, "cells": 6}, "youngs_modulus_gpa": {"mean": 143.19, "standard_error": 2.373, "cells": 6}, "refractive_index": {"mean": 2.175, "standard_error": 0.011, "cells": 4}, "static_dielectric_constant": {"mean": 22.803, "standard_error": 1.173, "cells": 4}, "tauc_gap_ev": {"mean": 5.169, "standard_error": 0.053, "cells": 4}, "mean_coordination": {"mean": 6.495, "standard_error": 0.068, "cells": 6}, "mean_bond_length_angstrom": {"mean": 2.124, "standard_error": 0.003, "cells": 6}, "formation_energy_ev_per_atom": {"mean": -3.67, "standard_error": 0.003, "cells": 6}, "reuss_lower_bound_on_youngs_modulus_gpa": 134.861, "neighbours": {"Hf": {"O": {"number": 6.471, "median_distance_angstrom": 2.102}}, "O": {"Hf": {"number": 0.545, "median_distance_angstrom": 2.102}, "Zr": {"number": 2.703, "median_distance_angstrom": 2.128}}, "Zr": {"O": {"number": 6.5, "median_distance_angstrom": 2.128}}}, "spectrum": {"note": "Near and below the gap it includes the defect states that so fast a quench leaves.", "photon_energy_ev": [4.2, 4.7, 5.2, 5.7, 6.2, 6.7, 7.2, 7.7, 8.2], "epsilon_2": [0.0, 0.0, 0.047, 0.561, 2.019, 3.8, 5.146, 5.906, 6.031]}, "notes_on_the_results": {"remarks": ["3 of the 6 melts showed Bragg peaks at first, and ended amorphous only when cooled again, faster.", "HSE06's highest filled and lowest empty levels at Γ, which may be a defect's, lie 4.96, 5.31, 4.83, 5.19 eV apart in the cells. It puts the six levels on each side of the gap 1.13 eV further apart, on average, than r²SCAN does.", "Tauc's line is fitted to the cells' mean r²SCAN spectrum of independent electrons, raised by that much, where α is 30,000 to 200,000 cm⁻¹. α first reaches 10,000 cm⁻¹ at 5.30 eV and 100,000 cm⁻¹ at 5.90 eV.", "The cells' own indices are 2.186, 2.156, 2.156, 2.200, and those cells' mean density is 6.136 g/cm³."]}, "run_times": ["melt and quench on the learned potential PET-MAD-S 1.6 (with VASP's single points, to correct its pressure), 6 runs (99 to 102 atoms): 4,863 to 7,827 s each on 4 vCPUs (AMD EPYC).", "r²SCAN+rVV10 relaxation in VASP, 6 runs (99 to 102 atoms): 268 to 1,756 s each on 16 vCPUs (AMD EPYC, Intel Xeon).", "r²SCAN response to a field in VASP, 4 runs (99 to 102 atoms): 1,008 to 2,651 s each on 16 vCPUs (AMD EPYC, Intel Xeon).", "r²SCAN+rVV10 force constants in VASP, 4 runs (99 to 102 atoms): 640 to 883 s each on 16 vCPUs (AMD EPYC).", "r²SCAN+rVV10 elastic constants in VASP, 6 runs (99 to 102 atoms): 757 to 1,436 s each on 16 vCPUs (AMD EPYC, Intel Xeon).", "HSE06 levels in VASP, 4 runs (99 to 102 atoms): 168 to 373 s each on 16 vCPUs (AMD EPYC, Intel Xeon).", "r²SCAN optical spectrum in VASP, 4 runs (99 to 102 atoms): 708 to 1,038 s each on 16 vCPUs (AMD EPYC)."]}